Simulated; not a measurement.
{"formula": "CsAuS", "space_group": "Cmcm", "property": "large polarons", "method": {"name": "r²SCAN+rVV10, by Fröhlich's model and Feynman's solution of it, from the band masses, the Born charges and the vibrations at Γ, with the response to a field in r²SCAN", "program": "dft", "known_error": "In our tests on six simple semiconductors and halides, the electrons' coupling lay within 20% of the value that follows from measurements in five (listed by Devreese, arXiv:cond-mat/0004497) and was half of it in CuCl (whose measured phonon we took from memory), and holes, edges of d or f bands and compounds of Pb, Bi or Po weren't tested."}, "notes": ["Spin–orbit coupling is left out. Where an edge is made of the levels of Au, other than s levels, it can change that carrier's mass severalfold, and the other values change with the mass.", "Masses are in electron masses, at the polar phonons' energy from each band edge, and α is the Fröhlich coupling. The model leaves out short-range forces, which can trap a carrier whatever its α.", "Here k is in the reciprocal vectors of the cell that is given.", "The remaining notes are on the crystal's structure and ground state.", "The gap in r²SCAN+rVV10 is typically 20 to 30% too narrow, by our tests.", "With spin–orbit coupling a gap in r²SCAN+rVV10 is usually too narrow, so it needn't be nearer the real one than the gap without."], "caution": "Some of these results are doubtful; see the notes after them.", "values": {"electron_frohlich_coupling": null, "electron_polaron_binding_meV": null, "electron_polaron_mass_m_e": null, "hole_frohlich_coupling": null, "hole_polaron_binding_meV": null, "hole_polaron_mass_m_e": null, "mean_longitudinal_polar_phonon_meV": null}, "structure": {"cell": {"a": 6.92, "b": 8.431, "c": 6.633}, "sites": [["Cs", "4c", 0, 0.377, 0.25], ["Au", "4a", 0, 0, 0], ["S", "4c", 0, 0.8076, 0.25]], "relaxed_in": "r²SCAN+rVV10", "starting_structure": "a calculated one from the Materials Project"}, "ground_state": {"method": "r²SCAN+rVV10", "program": "dft", "energy_above_hull_meV_per_atom": 0, "magnetic_order": "none"}, "notes_on_the_results": {"notes": ["A polar vibration is so soft that the coupling depends on small errors in the forces. The lowest polar one lies at 44 cm⁻¹, and its kinetic energy is 58% Cs and 34% Au. Adding (2.5 meV)² to the square of each vibration's energy changes the coupling by more than our limit of 8%.", "ε∞ is 4.30 and ε₀ is 7.42, and 1/ε∞ − 1/ε₀, as a mean over directions, is 0.0971. The longitudinal polar modes that screen most lie between 6 and 42 meV. One mean stands for them only roughly. Of all this, only ε∞ counts as a value.", "Electrons, at a point near k = (0, 0.07, 0): the conductivity mass is 0.54, and α uses ⟨√m⟩² = 0.62. Summed over the polar modes, α is 2.66, and with a mean phonon of 13 meV the length √(ħ/2mω) is 22.0 Å. The polaron is bound by 34.7 meV, and its mass is 1.1. With the band's anisotropy, the coupling is taken to add to the polaron's mass as α = 3.17 would in a round band. By direction and band, the masses run from about 0.28 to 1.2 or more, so one mass stands for them only roughly. None of these numbers for the electrons counts as a value, since they rest on that soft vibration.", "Holes, at the zone-boundary point k = (0, 1, 0): the conductivity mass is 0.94, and α uses ⟨√m⟩² = 1.1. Summed over the polar modes, α is 3.47, and with a mean phonon of 13 meV the length √(ħ/2mω) is 16.7 Å. The polaron is bound by 45.9 meV, and its mass is 2.5. With the band's anisotropy, the coupling is taken to add to the polaron's mass as α = 4.15 would in a round band. By direction and band, the masses run from about 0.54 to 3.5 or more, so one mass stands for them only roughly. None of these numbers for the holes counts as a value, since they rest on that soft vibration.", "The remaining notes are on the crystal's structure and ground state.", "Learned potentials relaxed some other structures of this formula and put them higher, and DFT didn't calculate them, so one may still be lower."]}, "run_times": {"this_property": ["r²SCAN+rVV10 finite-difference Γ-point phonons with their ground state (6 atoms, 72 k-points): 21 s on 16 vCPUs (AMD EPYC).", "r²SCAN DFPT permittivity and Born charges with their ground state (6 atoms, 72 k-points, further k-points of its own for the field's response): 25 s on 4 vCPUs (AMD EPYC).", "r²SCAN+rVV10 single point with band energies, 3 runs (6 atoms, 60 k-points): from 6 s (bands at 1 k-point) to 18 s (bands at 56 k-points) on 4 vCPUs (AMD EPYC), summing to 37 s.", "Together these used 9.7 vCPU-minutes."]}}